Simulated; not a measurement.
{"material": "amorphous Sn₄₅Zn₄₀W₁₅ oxide", "nominal_atomic_percent": {"O": 63.64, "Sn": 16.36, "W": 5.45, "Zn": 14.55}, "how_its_cells_were_made": "The learned potential PET-MAD-S 1.6 cooled 6 melts of about 100 atoms (starting temperature 3200 to 3600 K) at 70 to 78 K/ps, with its pressure corrected to DFT's, to 45% of their starting temperature, and then to 300 K in a few ps. VASP, in r²SCAN+rVV10 without spin, then relaxed each glass's atoms and volume at 0 K. Springs kept the hot anions from pairing. So fast a quench leaves more disorder than a real glass has, and the composition may really crystallise or unmix.", "cell": "Number 2 of 6. One cell's values scatter about the glass's.", "atoms_in_the_cell": {"O": 65, "Sn": 16, "W": 6, "Zn": 15}, "structure": {"method": "A learned potential's quench, last relaxed in r²SCAN+rVV10 by our DFT code.", "cubic_cell_side_angstrom": 10.904, "positions_angstrom": {"O": [[7.43, 5.41, 9.84], [7.98, 5.52, 6.12], [3.48, 9.14, 6.23], [2.37, 9.96, 9.49], [9.04, 6.89, 8.0], [0.44, 3.77, 2.84], [10.11, 9.64, 8.56], [5.85, 10.45, 0.09], [6.04, 1.33, 1.74], [5.42, 3.95, 8.28], [4.08, 2.88, 3.91], [5.32, 5.97, 4.64], [4.46, 7.04, 9.94], [8.48, 0.15, 0.89], [6.38, 9.32, 2.67], [2.48, 3.4, 0.16], [2.32, 5.32, 8.99], [1.02, 0.86, 0.34], [1.43, 2.12, 4.97], [4.81, 0.31, 3.84], [4.14, 1.59, 9.52], [9.04, 7.77, 0.24], [7.24, 2.74, 0.05], [10.56, 1.29, 7.21], [3.0, 3.54, 7.13], [7.41, 1.0, 4.22], [6.67, 4.03, 2.72], [6.49, 3.33, 5.25], [1.58, 1.84, 8.98], [7.38, 0.64, 9.2], [2.37, 6.91, 0.53], [3.19, 1.02, 6.73], [10.02, 2.87, 10.42], [2.87, 5.63, 2.8], [4.84, 4.44, 0.58], [3.6, 8.23, 4.02], [9.32, 8.59, 5.79], [8.22, 0.07, 6.73], [0.35, 5.05, 0.57], [9.8, 2.05, 2.18], [8.28, 3.24, 7.67], [7.55, 8.76, 9.18], [10.32, 5.75, 4.75], [1.02, 7.89, 4.43], [7.99, 6.78, 3.57], [3.59, 9.09, 1.43], [10.79, 6.74, 2.51], [8.78, 4.63, 1.37], [1.12, 9.91, 6.23], [10.1, 0.3, 4.43], [0.37, 3.94, 7.36], [4.91, 9.49, 8.45], [0.81, 6.59, 7.05], [6.32, 6.76, 7.72], [0.08, 7.3, 9.63], [9.15, 9.03, 2.86], [3.37, 0.83, 1.16], [3.57, 6.52, 6.86], [2.11, 4.96, 5.27], [6.38, 8.98, 6.02], [2.1, 10.54, 3.67], [6.49, 6.72, 1.05], [9.26, 3.07, 5.13], [5.97, 1.17, 6.91], [0.61, 9.15, 0.81]], "Sn": [[4.89, 10.53, 1.87], [4.52, 2.34, 7.68], [1.46, 2.21, 6.98], [7.79, 1.98, 6.09], [10.11, 10.39, 6.37], [1.08, 5.51, 3.64], [7.7, 8.01, 1.9], [5.89, 2.24, 3.51], [7.07, 4.9, 7.95], [3.37, 5.35, 10.64], [6.78, 4.63, 0.7], [9.84, 7.61, 4.14], [7.06, 5.13, 4.36], [0.36, 7.18, 0.67], [10.63, 2.2, 4.0], [6.61, 10.23, 7.82]], "W": [[10.22, 3.66, 1.09], [2.56, 1.71, 10.55], [9.37, 8.09, 9.23], [2.11, 5.48, 7.16], [2.22, 9.18, 4.88], [7.11, 0.91, 0.06]], "Zn": [[3.44, 7.37, 2.28], [3.86, 4.73, 4.27], [3.17, 1.28, 4.54], [4.58, 7.6, 8.07], [4.86, 7.66, 5.46], [0.55, 10.23, 10.04], [9.86, 4.68, 6.27], [7.73, 7.56, 6.53], [9.99, 2.73, 8.53], [1.83, 10.36, 1.66], [3.31, 8.61, 10.43], [3.17, 10.27, 7.82], [8.9, 0.1, 2.84], [6.45, 7.2, 9.93], [6.4, 10.16, 4.51]]}}, "density": {"method": "The volume that VASP's r²SCAN+rVV10 gave after the learned potential's quench.", "known_error": "It was 4% from the measured density (root mean square) in 45 oxide glasses and dense films.", "g_per_cm3": 6.43}, "thermal_conductivity": {"method": "Calculated by the harmonic theory of Allen and Feldman, in r²SCAN+rVV10 without spin, by our plane-wave PAW DFT code. That relaxed the cell's atoms again at its volume, to 0.003 eV/Å, and found its force constants by perturbation theory, at 500 eV and Γ. They were interpolated to 4×4×4 wavevectors, with the long-ranged forces of the Born charges. A mode's diffusivity sums its couplings to the others by the heat flux, and we gave that sum's delta function a Gaussian's standard deviation of 1 meV, which is four spacings of the lower half of the modes. The modes have Bose–Einstein statistics, and the structure is frozen at every temperature. Anharmonicity, the long free paths of sound waves, any electrons' heat and a film's interfaces are left out.", "known_error": "It usually reads low, and it failed its check on films. For about 55 bulk oxide glasses at room temperature, it gave a median 0.8 of the measured value, and 0.65 to 1.1 for eight in ten. About a quarter of those were measured as diffusivities, which we multiplied by our own heat capacities. For 19 oxide and nitride films the median was 0.8 too, but that range was 0.5 to 1.6, and it predicted the changes between one laboratory's films no better than assuming none. In–Zn and In–Ga–Zn oxides read 0.45 to 0.75, and no oxide of Hf or Zr could be checked. Other temperatures are nearly unchecked, and the cold values can be much lower still, as Si₃N₄'s was at 100 K.", "at_300_k_w_per_m_k": 0.717, "along_x_y_and_z_at_300_k_w_per_m_k": [0.691, 0.732, 0.728], "by_temperature_w_per_m_k": {"100 K": 0.415, "150 K": 0.538, "200 K": 0.62, "250 K": 0.677, "300 K": 0.717, "400 K": 0.768, "500 K": 0.796, "600 K": 0.814}}, "dielectric_response": {"method": "Perturbation theory in r²SCAN+rVV10 by our DFT code, on a shifted 2×2×2 mesh, with the ions' part from the harmonic modes at Γ. One soft mode can dominate that part in a cell.", "known_error": "These weren't themselves checked against measurements. In 356 oxide cells both constants were a median 2% above those of a method in VASP, whose static constant erred by about 25% against measured oxides. That one was 1.6 to 1.8 times too high for five of nine films with much La or Zr, and only 0.4 to 0.6 of the four highest measured constants, those of Nb₂O₅, SrTa₂O₆, LaLuO₃ and a bismuth borate.", "electronic_dielectric_constant": 4.2, "static_dielectric_constant": 15.2, "mean_born_charges_e": {"O": -2.07, "Sn": 4.21, "W": 5.52, "Zn": 2.25}}, "run_times": ["r²SCAN+rVV10 relaxation, perturbation theory with a field and Allen–Feldman sums in our DFT code (102 atoms): 594 s on 16 vCPUs (AMD EPYC)."]}